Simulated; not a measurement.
{"formula": "Rb3K3PbI8", "space_group": "R-3m", "property": "relaxed structure and formation energy", "method": {"name": "r²SCAN+rVV10", "program": "dft"}, "notes": ["A learned potential took the relaxation's first steps, and DFT finished it. No distortion of lower symmetry was looked for, except any that an order of spins or orbitals brings, so the crystal may be unstable against one.", "The values with spin–orbit coupling rest on a further run, with no atom moved. All the others leave it out. In our tests on four compounds of Pb, formation energies lay 0.12 eV per atom below measured enthalpies on average without the coupling, and 0.03 below with it.", "The hull is built from a list of measured and predicted phases of these elements, in the same method. Most of those were relaxed by a learned potential and then loosely by DFT, which in a few left the potential's cell as it was.", "Without spin–orbit coupling, which lowers free atoms of Tl, Pb, Bi and Po, the cohesive energy is too high.", "A label such as I1 counts that element's sites, in the structure's order.", "The formation energy is relative to bcc Rb, bcc K, fcc Pb and solid I₂.", "Our list of phases has no other structure of this formula, so none was compared.", "Without spin–orbit coupling, the gap in r²SCAN+rVV10 of a halide of Tl or Pb is typically about 10% too narrow.", "With spin–orbit coupling a gap in r²SCAN+rVV10 is usually too narrow, so it needn't be nearer the real one than the gap without."], "structure": {"cell": {"a": 9.956, "c": 25.105}, "sites": [["Rb", "9d", 0.5, 0, 0.5], ["K", "9e", 0.5, 0, 0], ["Pb", "3a", 0, 0, 0], ["I", "6c", 0, 0, 0.2541], ["I", "18h", 0.1555, 0.8445, 0.0739]], "relaxed_in": "r²SCAN+rVV10", "before_relaxation": {"source": "a calculated one from the Alexandria database", "space_group": "R-3m", "cell": {"a": 10.224, "c": 25.6}, "sites": [["Rb", "9d", 0.5, 0, 0.5], ["K", "9e", 0.5, 0, 0], ["Pb", "3a", 0, 0, 0], ["I", "6c", 0, 0, 0.254], ["I", "18h", 0.1531, 0.8469, 0.0731]]}}, "values": {"formation_energy_eV_per_atom": -1.502, "energy_above_hull_meV_per_atom": 17, "cohesive_energy_eV_per_atom": 2.83, "band_gap_eV": 3.81, "gap_is_direct": false, "least_direct_gap_eV": 3.93, "density_g_per_cm3": 3.69, "volume_Å3_per_atom": 47.89, "magnetic_order": "none", "formation_energy_with_spin_orbit_eV_per_atom": -1.472, "band_gap_with_spin_orbit_eV": 3.07, "least_direct_gap_with_spin_orbit_eV": 3.2, "dimensions_of_bonding": 3, "is_polar": false, "nearest_neighbours_Å": {"Pb–I": 3.26, "K–I": 3.5, "Rb–I": 3.62}, "neighbours": {"Rb": "6 I (2 at 3.62 and 4 at 3.63 Å) [RbI₆ octahedron, angles 80 to 100°]", "K": "6 I (2 at 3.50 and 4 at 3.51 Å) [KI₆ octahedron, angles 82 to 98°]", "Pb": "6 I at 3.26 Å [PbI₆ octahedron]", "I1": "3 K at 3.50 Å and 3 Rb at 3.62 Å", "I2": "1 Pb at 3.26 Å, 2 K at 3.51 Å and 2 Rb at 3.63 Å"}, "lowest_mixture_of_other_formulas": [{"formula": "Rb4PbI6", "space_group": "R-3c", "share_of_atoms": 0.489, "formation_energy_eV_per_atom": -1.46, "structure_is_by_analogy": true}, {"formula": "KI", "space_group": "Fm-3m", "share_of_atoms": 0.4, "formation_energy_eV_per_atom": -1.693, "structure_is_from": "the Materials Project"}, {"formula": "RbPbI3", "space_group": "Pnma", "share_of_atoms": 0.111, "formation_energy_eV_per_atom": -1.152, "structure_is_from": "the Materials Project"}], "energy_above_that_mixture_meV_per_atom": 17}, "notes_on_the_results": {"notes": ["No moments survive from a start with parallel spins.", "The band gap is indirect, from the zone-boundary point k = (0, 0.5, 1) to the zone-boundary point k = (0, 0, 1.5). The least direct gap lies at the zone-boundary point k = (0.5, 0, 0.5). Here k is in the reciprocal axes of the conventional cell."], "on_the_method": {"known_error": "On compounds with a large volume per atom in our tests, it missed measured formation enthalpies by 0.06 eV per atom and volumes by 1.7% on average. Its competing phases and elements may have used any of our builds. Put on one zero, their energies agreed within 0.13 meV per atom in nine of ten, but about one magnetic run in fifty ended in another state."}}, "run_times": {"relaxation_and_ground_state": ["The learned potential PET-MAD, first guess at the structure, which DFT may not use (15 atoms): 12 s on 4 vCPUs (AMD EPYC).", "r²SCAN+rVV10 single point, 2 runs (15 atoms): 11 s (2×2×2 k-mesh) and 23 s (16 k-points, spin-polarised) on 4 vCPUs (Intel Xeon).", "r²SCAN+rVV10 relaxation, 2 runs (15 atoms): 16 s (4×4×4 k-mesh, 2 steps) and 18 s (16 k-points, 5 steps) on 16 vCPUs (Intel Xeon).", "r²SCAN+rVV10 single point with band energies, 2 runs (15 atoms, 16 k-points): 17 s (bands at 32 k-points) and 20 s (bands at 26 k-points) on 16 vCPUs (Intel Xeon).", "r²SCAN+rVV10+SOC single point with band energies, 2 runs (15 atoms, 2×2×2 k-mesh): 22 s (with a search for the band edges over many further k-points) and 25 s (bands at 9 k-points) on 16 vCPUs (Intel Xeon).", "Together these used 35 vCPU-minutes."]}}